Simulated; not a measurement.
{"formula": "MgIn2S4", "space_group": "Imma", "property": "the gap in a hybrid made for molecules, with unscreened exchange at long range", "method": {"name": "a long-range corrected hybrid, starting from the crystal as relaxed in r²SCAN", "program": "dft", "settings": {"hybrid": "LC-wPBE"}, "run_in": "LC-ωPBE", "as_run": ["The DFT code calculated the crystal as relaxed in r²SCAN, with no atom moved, in LC-ωPBE, which has no exact exchange at short range and 100% at long range, on PBE."], "in_general": "CAM-B3LYP (Yanai et al., 2004) and LC-ωPBE (Vydrov and Scuseria, 2006) lack a crystal's screening. Spin–orbit coupling and zero-point motion are left out. Allowing for those, in our tests CAM-B3LYP's gaps were 1 to 3 eV too wide in semiconductors and main-group oxides, and LC-ωPBE's 4 to 5, reaching 5 and 7 with partly filled d shells. CAM-B3LYP was within about 1 eV in alkali halides and alkaline-earth fluorides. The DFT code gives the levels and the moments. Our own scripts find the band edges, taking levels between the k-mesh's points from a like hybrid of shorter range.", "caveats": ["The real crystal is a cubic spinel that is mostly inverse, with Mg and In mixed on the octahedral sites. This is an ordered model of the wholly inverse one, in Imma, whose a and b axes lie at 45° to the cube's."]}, "notes": ["The DFT code calculated the crystal as relaxed in r²SCAN, with no atom moved, in LC-ωPBE, which has no exact exchange at short range and 100% at long range, on PBE."], "values": {"band_gap_by_LC-ωPBE_in_eV": 6.81}, "structure": {"cell": {"a": 7.662, "b": 7.579, "c": 10.729}, "sites": [["Mg", "4a", 0, 0, 0], ["In", "4c", 0.25, 0.25, 0.25], ["In", "4e", 0, 0.25, 0.6152], ["S", "8h", 0, 0.0121, 0.2417], ["S", "8i", 0.2283, 0.25, 0.0083]], "relaxed_in": "r²SCAN", "starting_structure": "a guess, made by putting its elements into the structure of NiFe2O4 from the Materials Project"}, "notes_on_the_results": {"notes": ["Band gap (LC-ωPBE): 6.81 eV, indirect, from a point near k = (0, 0.48, 0) to Γ. The least direct gap is 6.85 eV, at Γ. r²SCAN's own gap is 1.52 eV, and direct. Here k is in the reciprocal axes of the conventional cell."]}, "run_times": {"this_calculation": ["LC-ωPBE single point (14 atoms, 3×3×3 k-mesh): 31 s on 16 vCPUs (AMD EPYC).", "The DFT code, double-range-separated hybrid single point with band energies (14 atoms, 3×3×3 k-mesh, bands at 8 k-points): 78 s on 16 vCPUs (AMD EPYC).", "Together these used 29 vCPU-minutes."]}}